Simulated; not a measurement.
{"formula": "Hf2AuP", "space_group": "R-3m", "property": "plasma frequency and Fermi velocity", "method": {"name": "r²SCAN", "program": "The DFT code and BoltzTraP2 26.3.1", "known_error": "In our tests on 28 metals, its plasma frequencies missed the measured ones by 13% in the median and were mostly too high, most of all in the magnets Fe and FeSn, at 1.7 and 2.6 times the measured."}, "notes": ["BoltzTraP2 interpolated the bands from 2128 irreducible k-points. The sums over the Fermi surface are at 300 K, without spin–orbit coupling. The plasma frequency is Drude's, unscreened. All electrons are taken to have one mean free path λ, which isn't calculated. Correlations that make electrons heavier are left out."], "structure": {"cell": {"a": 3.578, "c": 20.922}, "sites": [["Hf", "6c", 0, 0, 0.2381], ["Au", "3a", 0, 0, 0], ["P", "3b", 0, 0, 0.5]], "relaxed_in": "r²SCAN", "starting_structure": "a calculated one from the Alexandria database"}, "values": {"plasma_frequency_eV": 3.33, "rms_fermi_velocity_1e5_m_per_s": 4.77, "resistivity_times_mean_free_path_1e-16_ohm_m2": 21.9, "lowest_plasma_frequency_eV": 2.91, "highest_plasma_frequency_eV": 3.52, "resistivity_times_mean_free_path_along_best_axis_1e-16_ohm_m2": 19.9, "resistivity_times_mean_free_path_along_worst_axis_1e-16_ohm_m2": 27.6}, "ground_state": {"method": "r²SCAN", "program": "dft", "energy_above_hull_meV_per_atom": 106, "magnetic_order": "none"}, "notes_on_the_results": {"notes": ["The plasma frequency is 3.52 eV in the ab plane and 2.91 along c, with a root mean square of 3.33. On their own k-mesh, these sums have 0.36 states per eV and atom at the Fermi level.", "The resistivity times λ is 19.9 × 10⁻¹⁶ Ω m² in the ab plane and 27.6 along c, with a harmonic mean of 21.9."]}, "run_times": {"this_property": ["r²SCAN single point with band energies, 5 runs (4 atoms, 722 k-points): from 8 s (bands at 290 k-points) to 18 s (bands at 320 k-points) on 4 vCPUs, summing to 67 s.", "r²SCAN single point with band energies, 2 runs (4 atoms, 722 k-points): 8 s (bands at 826 k-points) and 16 s (bands at 2,128 k-points) on 16 vCPUs (AMD EPYC).", "BoltzTraP2, band interpolation and Boltzmann transport, 4 runs (4 atoms, 3 bands): from 4 s (290 irreducible k-points) to 34 s (2,128 irreducible k-points) on 4 vCPUs (AMD EPYC), summing to 52 s.", "Together these used 14 vCPU-minutes."]}}